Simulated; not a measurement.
{"layers_of": "Al(CH3)", "formula": "AlCH3", "series": "Only the coverage changes.", "face": "D0₂₃-ZrAl₃(110)", "about": "Part of a network of reactions for the thermal atomic layer deposition of ZrAl3 on itself. The slab was cut from the crystal at rev-vdW-DF2's lattice (a = 4.007, c = 17.296 Å), and is 8.6 Å thick, with its lowest 57% of atoms held and Al outermost. In rev-vdW-DF2 it had the lowest surface energy of 26 endings of 5 low-index faces that aren't polar, each in its smallest cell, at chemical potentials midway between those of the film's equilibria with its two neighbouring solids. In rev-vdW-DF2's tests of this slab with Cl, CO and an adatom, a finer k-mesh than the energies' moved an energy of adsorption by up to 0.03 eV (1.9%), a wider cell (where the site was the same) by 0.01 eV (0.7%), and more held layers by 0.05 eV (3.6%), where the percentages are of those energies' mean size. The film is taken to be this form of the crystal, though it may grow in another, or be amorphous.", "method": "Plane-wave PAW DFT in our DFT code. rev-vdW-DF2 made the structures and vibrations, from starts that learned potentials proposed, and r²SCAN+rVV10, optB88-vdW and RPBE are single points on those structures. optB88-vdW is close kin to rev-vdW-DF2, so their agreement shows little. RPBE has no dispersion, so it binds large fragments too weakly, to the slab and to each other. A star marks what is adsorbed. Energies are electronic, with no zero-point energy unless they say so. PET-MAD ran with D3 dispersion. The slab is Al66Zr18, with its lowest 48 atoms held, in a cell of 1.47 nm² by 27.5 Å, with a dipole correction. Its k-mesh is 2×2 shifted for structures and 3×3 shifted for energies, which are extrapolated from a Gaussian smearing of 0.2 eV. Each energy had a search for lower electronic states. rev-vdW-DF2's also tested for a magnet, and the other methods have spin only where it found one. Each layer is the lowest that was found with every copy whole and touching the slab, and with no atom of the slab over about 1.8 Å from its site. It has to repeat with the cell, so an order that doesn't fit is missed. Copies may not come within bonding distance, of about 1.25 single bonds, except by metal, Si or B atoms, or as bare P. Nothing here tests a layer against breaking up, or against a compound of the film.", "known_errors": ["Against 9 binding energies of H, O and small molecules on Ru, Rh and Ir, derived from measurements, the mean absolute error was 0.33 eV (29% of the mean size) in rev-vdW-DF2, 0.49 (43%) in r²SCAN+rVV10, 0.33 (29%) in optB88-vdW and 0.29 (25%) in RPBE. In rev-vdW-DF2, all of them were too strong. RPBE's error is mostly that of NH₃ and two alkanes, which it binds too weakly or not at all. In rev-vdW-DF2, 7 differences between them of over 0.2 eV (0.61 on average) were 25% off, and 100% had the right sign. So rev-vdW-DF2 missed our pass mark (0.2 eV and 25%, with differences under 50% off and 85% right in sign). Trends between faces are barely tested. No measured case had a halogen, a precursor or a large ligand, or was on Mo or a compound.", "Against the 7 densest layers seen in vacuum on Ru and Rh, the mean absolute error was 0.10 of a layer (17% of the mean size) in rev-vdW-DF2, 0.14 (23%) in r²SCAN+rVV10, 0.10 (17%) in optB88-vdW and 0.08 (14%) in RPBE. Ours end where one more molecule binds by under 30 kT, partly at assumed temperatures, and Cl's and Br's were 56% and 31% too dense in rev-vdW-DF2, though slow sticking may limit the measured ones. Against 2 measured falls of binding with coverage on Ru, the mean absolute error was 0.18 eV (41% of the mean size) in rev-vdW-DF2, 0.15 (34%) in r²SCAN+rVV10, 0.18 (40%) in optB88-vdW and 0.07 (16%) in RPBE. So rev-vdW-DF2 met our pass mark (20% in the layers, and 0.2 eV and 50% in the falls). No measured case was of a large ligand, or on Mo or a compound.", "For 42 random fragments and faces, a search twice as long from another seed differed by 0.010 eV a copy on average over 216 counts (4% of their mean change with coverage), and 0.24 at worst, where no atom of the slab had moved by over 0.8 Å. Where one had, it was 0.037 eV a copy on average over 69 counts (11% of their mean change with coverage), and 0.23 at worst.", "In 54 random cases with no spin in the narrower cells, VASP's r²SCAN+rVV10 gave the changes in a copy's mean energy with coverage within 0.011 eV of this program's on average (2.4% of their mean size), and 0.05 eV at worst."], "search": "At each count the learned potential PET-MAD began 64 to 96 relaxations, of ordered and random arrangements and of changes to the lowest. Another learned potential also ranked the lowest, with short anneals. DFT relaxed up to 5 of each count, and a lower one may exist.", "reaction": "Al(solid) + CH4(g) → Al(CH3)* + 0.5 H2(g)", "how_to_read": "A further copy's energy is the mean for those added since the row before. Structures have z from the clean slab's highest atom, and leave out H. Distances between copies leave out H. Only the last listed copy vibrates, with everything else still, and it needn't be a typical one.", "clean_face_in_rev-vdW-DF2": {"sides_Å": [[12.13, 0.0], [-0.21, 12.12]], "repeats_of_its_smallest_cell": 3, "work_function_eV": 4.21, "highest_atoms_Å": "Zr 9.42 6.63 -1.50; Zr 5.44 2.59 -1.50; Zr 1.26 10.68 -1.50; Zr 10.65 1.44 -1.50; Zr 6.47 9.53 -1.50; Zr 2.50 5.49 -1.50; Al 0.51 3.47 -1.13; Al 8.45 11.56 -1.13; Al 4.48 7.51 -1.12; Al 7.44 4.61 -1.13; Al 3.46 0.57 -1.13; Al 11.41 8.65 -1.13; Al 4.97 5.06 0.00; Al 1.00 1.02 0.00; Al 8.94 9.10 0.00; Al 6.94 7.06 0.00; Al 2.97 3.02 0.00; Al 10.91 11.10 0.00; Al 12.02 6.06 -0.31; Al 8.05 2.02 -0.31; Al 3.87 10.10 -0.31; Al 10.03 4.04 -0.31; Al 5.85 12.12 -0.31; Al 1.88 8.08 -0.31"}, "layers": [{"copies": 1, "per_nm²": 0.7, "each_further_copy_eV": {"rev-vdW-DF2": 0.15, "r²SCAN+rVV10": 0.13, "optB88-vdW": 0.1, "RPBE": 0.35, "range": "0.25 eV, 137% of their mean size (0.05 eV without RPBE)", "signs": "agree"}, "in_rev-vdW-DF2": {"copies_by_their_bonds": {"Al to 5 Al": 1}, "bonds_to_the_slab_Å": {"Al–Al": "2.56 to 3.05"}, "mean_bader_charge_e": 0.16, "work_function_eV": 4.16, "largest_move_of_a_slab_atom_Å": 0.47, "the_last_copy's_wavenumbers_cm-1": "54 80 93 101 175 202 606 642 646 1157 1394 1396 2935 3016 3022", "structure_Å": "Al 3.42 0.61 0.99; C 3.89 0.14 2.86"}}, {"copies": 4, "per_nm²": 2.7, "each_further_copy_eV": {"rev-vdW-DF2": 0.17, "r²SCAN+rVV10": 0.22, "optB88-vdW": 0.1, "RPBE": 0.4, "range": "0.30 eV, 135% of their mean size (0.12 eV without RPBE)", "signs": "agree"}, "mean_of_all_copies_eV": {"rev-vdW-DF2": 0.16, "r²SCAN+rVV10": 0.2, "optB88-vdW": 0.1, "RPBE": 0.39}, "in_rev-vdW-DF2": {"copies_by_their_bonds": {"Al to 4 Al and 1 Zr": 2, "Al to 3 Al and 1 Zr": 1, "Al to 5 Al": 1}, "bonds_to_the_slab_Å": {"Al–Al": "2.69 to 3.11", "Al–Zr": "2.74 to 2.90"}, "to_the_nearest_other_copy_Å": "2.75 to 4.11", "contacts_of_bonding_length_between_copies": {"Al–Al": 1}, "mean_bader_charge_e": -0.02, "work_function_eV": 4.25, "largest_move_of_a_slab_atom_Å": 0.33, "the_last_copy_is_bonded": "Al to 5 Al", "the_last_copy's_wavenumbers_cm-1": "60 81 92 136 144 159 581 603 618 1142 1391 1392 2921 2999 3012", "structure_Å": "Al 2.04 5.42 1.32; C 2.66 6.14 3.06; Al 9.42 6.64 1.28; C 9.58 6.37 3.23; Al 6.49 9.52 1.27; C 6.17 9.76 3.20; Al 0.20 3.37 1.36; C -0.66 2.70 3.02"}}, {"copies": 6, "per_nm²": 4.1, "each_further_copy_eV": {"rev-vdW-DF2": -0.03, "r²SCAN+rVV10": -0.03, "optB88-vdW": -0.17, "RPBE": 0.37, "range": "0.54 eV, 360% of their mean size (0.14 eV without RPBE)", "signs": "differ, but only by RPBE's"}, "mean_of_all_copies_eV": {"rev-vdW-DF2": 0.1, "r²SCAN+rVV10": 0.12, "optB88-vdW": 0.01, "RPBE": 0.38}, "in_rev-vdW-DF2": {"copies_by_their_bonds": {"Al to 2 Al and 1 Zr": 3, "Al to 2 Al": 2, "Al to 4 Al": 1}, "bonds_to_the_slab_Å": {"Al–Al": "2.58 to 2.94", "Al–Zr": "2.75 to 3.00"}, "to_the_nearest_other_copy_Å": "2.75 to 3.62", "contacts_of_bonding_length_between_copies": {"Al–Al": 5}, "mean_bader_charge_e": 0.06, "work_function_eV": 4.37, "largest_move_of_a_slab_atom_Å": 0.46, "the_last_copy_is_bonded": "Al to 4 Al", "the_last_copy's_wavenumbers_cm-1": "83 99 118 153 171 196 602 631 648 1154 1390 1394 2940 3020 3036", "structure_Å": "Al 5.97 9.26 1.41; C 6.82 10.21 2.95; Al 6.00 2.98 1.27; C 6.57 2.82 3.14; Al 5.34 6.67 2.23; C 5.88 6.25 4.09; Al 3.35 8.59 2.06; C 2.52 9.21 3.75; Al 2.72 5.99 1.43; C 1.78 5.10 2.95; Al 3.30 0.50 1.01; C 3.84 0.44 2.92"}}, {"copies": 8, "per_nm²": 5.4, "each_further_copy_eV": {"rev-vdW-DF2": 0.09, "r²SCAN+rVV10": 0.16, "optB88-vdW": 0.02, "RPBE": 0.37, "range": "0.35 eV, 219% of their mean size (0.14 eV without RPBE)", "signs": "too near zero to tell"}, "mean_of_all_copies_eV": {"rev-vdW-DF2": 0.09, "r²SCAN+rVV10": 0.13, "optB88-vdW": 0.01, "RPBE": 0.38}, "in_rev-vdW-DF2": {"copies_by_their_bonds": {"Al to 4 Al and 1 Zr": 4, "Al to 2 Al and 1 Zr": 2, "Al to 2 Al": 2}, "bonds_to_the_slab_Å": {"Al–Al": "2.67 to 3.03", "Al–Zr": "2.74 to 2.98"}, "to_the_nearest_other_copy_Å": "2.74 to 4.10", "contacts_of_bonding_length_between_copies": {"Al–Al": 6}, "mean_bader_charge_e": 0.01, "work_function_eV": 4.31, "largest_move_of_a_slab_atom_Å": 0.26, "the_last_copy_is_bonded": "Al to 4 Al and 1 Zr", "the_last_copy's_wavenumbers_cm-1": "52 69 88 106 130 202 619 623 637 1166 1387 1388 2931 3005 3013", "structure_Å": "Al 6.05 9.21 1.44; C 6.83 10.20 2.98; Al 5.52 2.49 1.27; C 5.54 2.15 3.21; Al 5.45 6.56 2.21; C 6.08 5.94 3.99; Al 3.50 8.48 2.22; C 3.23 8.75 4.18; Al 2.82 5.91 1.44; C 1.84 5.11 2.98; Al 1.65 -1.63 1.29; C 1.19 -1.17 3.16; Al 10.27 13.74 1.26; C 10.18 13.82 3.23; Al 9.51 6.55 1.27; C 9.84 6.52 3.21"}}, {"copies": 12, "per_nm²": 8.2, "each_further_copy_eV": {"rev-vdW-DF2": 0.41, "r²SCAN+rVV10": 0.43, "optB88-vdW": 0.32, "RPBE": 1.08, "range": "0.76 eV, 136% of their mean size (0.11 eV without RPBE)", "signs": "agree"}, "mean_of_all_copies_eV": {"rev-vdW-DF2": 0.2, "r²SCAN+rVV10": 0.23, "optB88-vdW": 0.11, "RPBE": 0.61}, "in_rev-vdW-DF2": {"copies_by_their_bonds": {"Al to 2 Al": 5, "Al to 3 Al and 1 Zr": 5, "Al to 2 Al and 1 Zr": 1, "Al to 4 Al and 1 Zr": 1}, "bonds_to_the_slab_Å": {"Al–Al": "2.62 to 3.17", "Al–Zr": "2.81 to 3.00"}, "to_the_nearest_other_copy_Å": "2.74 to 3.23", "contacts_of_bonding_length_between_copies": {"Al–Al": 16}, "mean_bader_charge_e": 0.04, "work_function_eV": 4.52, "largest_move_of_a_slab_atom_Å": 0.33, "the_last_copy_is_bonded": "Al to 2 Al", "the_last_copy's_wavenumbers_cm-1": "121 148 172 177 212 229 595 631 648 1160 1398 1403 2939 3011 3027", "structure_Å": "Al 9.42 10.80 2.22; C 9.91 10.61 4.14; Al 8.96 6.14 1.42; C 9.30 6.56 3.35; Al 2.25 11.39 1.34; C 2.07 12.10 3.21; Al 5.71 2.94 1.38; C 4.57 2.43 2.93; Al 0.34 9.43 1.17; C -0.29 8.43 2.75; Al 2.44 5.76 1.26; C 1.91 5.18 3.07; Al 8.30 3.55 2.21; C 8.82 3.35 4.13; Al 10.24 1.26 1.41; C 11.44 2.04 2.81; Al 6.82 10.05 1.36; C 6.17 9.40 3.13; Al 7.61 0.54 2.20; C 6.93 0.55 4.07; Al 2.93 8.85 2.08; C 2.92 8.59 4.05; Al 6.30 5.50 2.17; C 5.77 5.88 4.05"}}, {"copies": 14, "per_nm²": 9.5, "each_further_copy_eV": {"rev-vdW-DF2": 1.08, "r²SCAN+rVV10": 1.04, "optB88-vdW": 1.07, "RPBE": 1.98, "range": "0.94 eV, 73% of their mean size (0.04 eV without RPBE)", "signs": "agree"}, "mean_of_all_copies_eV": {"rev-vdW-DF2": 0.33, "r²SCAN+rVV10": 0.35, "optB88-vdW": 0.25, "RPBE": 0.81}, "in_rev-vdW-DF2": {"copies_by_their_bonds": {"Al to 3 Al and 1 Zr": 8, "Al to 2 Al": 6}, "bonds_to_the_slab_Å": {"Al–Al": "2.55 to 3.11", "Al–Zr": "2.84 to 3.06"}, "to_the_nearest_other_copy_Å": "2.18 to 2.93", "contacts_of_bonding_length_between_copies": {"Al–Al": 20, "Al–C": 1}, "work_function_eV": 4.3, "largest_move_of_a_slab_atom_Å": 0.31, "the_last_copy_is_bonded": "Al to 3 Al and 1 Zr", "the_last_copy's_wavenumbers_cm-1": "117 123 174 204 238 272 600 620 644 1150 1385 1409 2950 3020 3091", "structure_Å": "Al 2.18 5.12 1.29; C 2.92 5.53 3.10; Al 7.68 10.72 1.09; C 7.29 11.64 2.80; Al 0.30 7.40 2.26; C 0.78 7.62 4.19; Al 2.19 11.70 1.34; C 3.90 11.92 2.29; Al 8.44 3.60 2.17; C 8.46 3.12 4.11; Al 9.15 6.23 1.42; C 9.39 6.76 3.36; Al 0.44 9.79 1.26; C 1.26 10.72 3.06; Al 5.88 3.00 1.34; C 5.33 2.57 3.22; Al 11.67 4.42 2.25; C 11.65 4.45 4.25; Al 1.52 2.49 2.13; C 1.88 2.08 4.05; Al 10.96 1.86 1.35; C 10.68 1.02 3.13; Al 6.51 5.62 2.17; C 6.26 6.02 4.11; Al 10.16 9.58 2.25; C 9.88 9.87 4.20; Al 5.62 8.64 1.19; C 4.74 8.75 2.97"}}, {"copies": 15, "per_nm²": 10.2, "each_further_copy_eV": {"rev-vdW-DF2": 1.55, "r²SCAN+rVV10": 1.65, "optB88-vdW": 1.44, "RPBE": 2.37, "range": "0.93 eV, 53% of their mean size (0.21 eV without RPBE)", "signs": "agree"}, "mean_of_all_copies_eV": {"rev-vdW-DF2": 0.41, "r²SCAN+rVV10": 0.44, "optB88-vdW": 0.33, "RPBE": 0.91}, "in_rev-vdW-DF2": {"copies_by_their_bonds": {"Al to 2 Al": 7, "Al to 3 Al and 1 Zr": 4, "Al to 2 Al and 1 Zr": 3, "Al to 4 Al and 1 Zr": 1}, "bonds_to_the_slab_Å": {"Al–Al": "2.58 to 3.15", "Al–Zr": "2.86 to 3.42"}, "to_the_nearest_other_copy_Å": "2.19 to 2.80", "contacts_of_bonding_length_between_copies": {"Al–Al": 23, "Al–C": 2}, "work_function_eV": 4.4, "largest_move_of_a_slab_atom_Å": 0.32, "the_last_copy_is_bonded": "Al to 2 Al", "the_last_copy's_wavenumbers_cm-1": "178 189 203 219 254 300 571 635 665 1170 1403 1404 2974 3041 3066", "structure_Å": "Al 3.41 8.57 2.14; C 2.97 8.66 4.09; Al 4.71 2.94 1.89; C 4.64 3.52 3.82; Al 8.09 8.24 2.65; C 8.75 7.91 4.49; Al 8.61 5.63 1.33; C 7.95 4.42 2.76; Al 5.93 9.18 1.30; C 6.62 9.76 3.23; Al 2.74 6.04 1.25; C 2.01 5.68 3.07; Al 6.86 1.35 2.11; C 7.29 1.27 4.07; Al 4.21 12.27 2.18; C 4.23 11.90 4.16; Al 11.20 5.13 2.15; C 11.13 4.95 4.15; Al 2.20 1.82 2.20; C 1.77 2.09 4.15; Al 10.50 7.54 1.26; C 11.55 8.34 2.74; Al 1.74 11.18 1.42; C 0.89 11.05 3.23; Al 9.52 12.98 1.33; C 9.25 11.41 2.52; Al 11.70 2.64 1.26; C 10.77 1.86 3.00; Al 5.40 6.64 2.22; C 5.68 6.50 4.19"}}, {"copies": 16, "per_nm²": 10.9, "each_further_copy_eV": {"rev-vdW-DF2": 1.98, "r²SCAN+rVV10": 1.99, "optB88-vdW": 1.99, "RPBE": 2.72, "range": "0.74 eV, 34% of their mean size (0.01 eV without RPBE)", "signs": "agree"}, "mean_of_all_copies_eV": {"rev-vdW-DF2": 0.51, "r²SCAN+rVV10": 0.53, "optB88-vdW": 0.43, "RPBE": 1.02}, "in_rev-vdW-DF2": {"copies_by_their_bonds": {"Al to 2 Al": 6, "Al to 3 Al and 1 Zr": 4, "Al to 4 Al and 1 Zr": 2, "Al to 2 Al and 1 Zr": 2, "Al to 1 Al": 2}, "bonds_to_the_slab_Å": {"Al–Al": "2.56 to 3.12", "Al–Zr": "2.84 to 3.02"}, "to_the_nearest_other_copy_Å": "2.13 to 2.79", "contacts_of_bonding_length_between_copies": {"Al–Al": 24, "Al–C": 4}, "work_function_eV": 4.1, "largest_move_of_a_slab_atom_Å": 0.43, "the_last_copy_is_bonded": "Al to 2 Al", "the_last_copy's_wavenumbers_cm-1": "156 169 195 218 242 250 556 621 659 1168 1397 1404 2941 3010 3026", "structure_Å": "Al 1.67 2.36 2.37; C 2.12 2.25 4.33; Al 9.73 0.64 1.27; C 8.57 0.08 2.76; Al 11.36 2.60 1.19; C 12.24 3.82 2.62; Al 4.22 1.25 0.87; C 3.74 0.14 2.51; Al 6.15 9.17 1.31; C 6.76 9.28 3.22; Al 3.00 5.86 1.49; C 2.92 5.35 3.46; Al 0.24 7.55 2.16; C 0.29 7.08 4.10; Al 3.65 8.41 2.14; C 3.51 8.78 4.12; Al 6.32 3.07 1.27; C 5.74 2.62 3.27; Al 9.83 6.90 1.22; C 9.25 6.19 2.98; Al 5.65 6.46 2.14; C 6.11 6.08 4.06; Al 0.79 10.06 1.38; C 1.09 10.75 3.46; Al 10.37 9.48 2.20; C 9.96 9.59 4.17; Al 12.03 0.09 2.81; C 11.45 0.63 4.65; Al 5.73 12.57 2.72; C 5.70 12.07 4.64; Al 8.95 3.26 2.11; C 8.95 3.22 4.12"}}], "denser_layers": "With 18 copies DFT's relaxations left no such layer: a copy broke up (7 starts). So the last row is where the search ended, and a real layer may saturate before or after it.", "unevenness": "In rev-vdW-DF2 these counts lie above patches of a thinner and a denser layer: 4 (0.28 eV a cell). Either the copies gather into islands, or the cell or the search missed a lower arrangement.", "whether_the_methods_agree_on_further_copies": {"margin_eV": 0.05, "on_each_member's_sign": {"agree": 6, "disagree": 1, "too_close_to_tell": 1}, "on_each_pair's_order": {"agree": 22, "disagree": 0, "too_close_to_tell": 6}}, "run_times": ["a search for a fragment's layers with the learned potential PET-MAD (204 atoms): 14,075 s on 16 vCPUs (Intel Xeon).", "anneals by molecular dynamics, and relaxations with a learned potential, and not DFT, 10 runs (89 to 189 atoms): 108 to 145 s each on one shared H100.", "relaxations with a learned potential, and not DFT, 10 runs (89 to 189 atoms): 1 to 8 s each on one shared H100.", "rev-vdW-DF2 relaxation of a slab in our DFT code, 43 runs (84 to 189 atoms): 34 to 2,115 s each on 16 vCPUs (AMD EPYC, Intel Xeon).", "rev-vdW-DF2 single point on a slab in our DFT code, with a search for lower electronic states, 10 runs (84 to 164 atoms): 20 to 851 s each on 16 vCPUs (AMD EPYC, Intel Xeon).", "r²SCAN+rVV10 single point on a slab in our DFT code, with a search for lower electronic states, 9 runs (84 to 164 atoms): 112 to 306 s each on 16 vCPUs (AMD EPYC, Intel Xeon).", "optB88-vdW single point on a slab in our DFT code, with a search for lower electronic states, 9 runs (84 to 164 atoms): 41 to 77 s each on 16 vCPUs (AMD EPYC, Intel Xeon).", "RPBE single point on a slab in our DFT code, with a search for lower electronic states, 9 runs (84 to 164 atoms): 26 to 128 s each on 16 vCPUs (AMD EPYC, Intel Xeon).", "rev-vdW-DF2 force constants of an adsorbate by finite differences in our DFT code, 8 runs (89 to 164 atoms): 409 to 909 s each on 16 vCPUs (AMD EPYC, Intel Xeon)."]}